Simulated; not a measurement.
{"formula": "Rb2Mo9S11", "space_group": "R-3c", "property": "relaxed structure and formation energy", "method": {"name": "r²SCAN", "program": "dft", "known_error": "On compounds other than oxides and halides in our tests, it missed measured formation enthalpies by 0.06 eV per atom and volumes by 1.6% on average. Its competing phases and elements may have used any of our builds. Put on one zero, their energies agreed within 0.13 meV per atom in nine of ten, but about one magnetic run in fifty ended in another state."}, "notes": ["A learned potential took the relaxation's first steps, and DFT finished it. No distortion of lower symmetry was looked for, except any that an order of spins or orbitals brings, so the crystal may be unstable against one.", "The hull is built from a list of measured and predicted phases of these elements, in the same method. Most of those were relaxed by a learned potential and then loosely by DFT, which in a few left the potential's cell as it was.", "In our tests the cohesive energies of 22 transition metals missed by 0.4 eV per atom on average, and a compound carries its elements' errors in proportion.", "The states at the Fermi level are averaged over about 0.1 eV.", "A label such as Mo1 counts that element's sites, in the structure's order.", "The formation energy is relative to bcc Rb, bcc Mo and orthorhombic S₈.", "Our list of phases has no other structure of this formula, so none was compared."], "values": {"formation_energy_eV_per_atom": -0.922, "energy_above_hull_meV_per_atom": 20, "cohesive_energy_eV_per_atom": 4.77, "band_gap_eV": 0.0, "states_at_fermi_level_per_eV_per_atom": 0.46, "unenhanced_sommerfeld_coefficient_mJ_per_K2_per_mol_of_atoms": 1.08, "density_g_per_cm3": 4.98, "volume_Å3_per_atom": 21.04, "magnetic_order": "none", "dimensions_of_bonding": 3, "is_polar": false, "nearest_neighbours_Å": {"Mo–S": 2.39, "Rb–S": 3.08}, "neighbours": {"Rb": "7 S (1 at 3.08, 3 at 3.32 and 3 at 3.51 Å) [3 more S at 4.20 Å]", "Mo1": "4 S (2 at 2.46 and 2 at 2.47 Å) and 6 Mo (4 at 2.70 and 2 at 2.76 Å)", "Mo2": "5 S at 2.39 to 2.62 Å and 4 Mo (2 at 2.63, 1 at 2.70 and 1 at 2.76 Å)", "S1": "3 Mo at 2.39 Å and 1 Rb at 3.08 Å", "S2": "4 Mo (2 at 2.47 and 2 at 2.62 Å) and 2 Rb at 3.51 Å", "S3": "4 Mo (2 at 2.46, 1 at 2.48 and 1 at 2.53 Å) and 1 Rb at 3.32 Å"}, "shortest_distances_of_other_pairs_Å": {"Rb–Rb": 3.64}, "lowest_mixture_of_other_formulas": [{"formula": "RbMo3S3", "space_group": "P6_3/m", "share_of_atoms": 0.636, "formation_energy_eV_per_atom": -0.957, "structure_is_from": "the Materials Project"}, {"formula": "MoS2", "space_group": "P6_3/mmc", "share_of_atoms": 0.341, "formation_energy_eV_per_atom": -0.977, "structure_is_from": "the Materials Project"}, {"formula": "Mo", "share_of_atoms": 0.023}], "energy_above_that_mixture_meV_per_atom": 20}, "measured": ["Measured at 293 K: a = 9.356 Å and c = 35.935 Å (Picard et al., Inorganic Chemistry, 1999; COD 4322278). The relaxed volume is 1.9% larger. In the measured cell, the relaxed fractional coordinates put every atom within 0.03 Å of its measured place.", "Measured: volume 20.64 Å³/atom (293 K, diffraction)."], "structure": {"cell": {"a": 9.438, "c": 36.002}, "sites": [["Rb", "12c", 0, 0, 0.0506], ["Mo", "18e", 0.1649, 0, 0.25], ["Mo", "36f", 0.0082, 0.1646, 0.8127], ["S", "12c", 0, 0, 0.1361], ["S", "18e", 0.6981, 0, 0.25], ["S", "36f", 0.0232, 0.3743, 0.8587]], "relaxed_in": "r²SCAN", "before_relaxation": {"source": "a measured one from the Crystallography Open Database", "space_group": "R-3c", "cell": {"a": 9.356, "c": 35.935}, "sites": [["Rb", "12c", 0, 0, 0.0508], ["Mo", "18e", 0.1666, 0, 0.25], ["Mo", "36f", 0.0094, 0.1678, 0.8128], ["S", "12c", 0, 0, 0.1362], ["S", "18e", 0.6961, 0, 0.25], ["S", "36f", 0.0204, 0.3745, 0.8586]]}}, "notes_on_the_results": {"notes": ["Through its 4 S, Mo1 shares edges with 4 Mo, and corners with 4 Mo (Mo–S–Mo 66 to 138°). Through its 5 S, Mo2 shares edges with 5 Mo, and corners with 4 Mo (Mo–S–Mo 119 to 138°). That count leaves out Rb.", "The relaxed crystal is itself among the listed phases, one from the Materials Project, and the Materials Project or the COD lists a sample in its space group.", "No lower state came from starting with parallel or opposed spins.", "Its Fermi level lies about 0.4 eV below a gap of about 0.4 eV, with 4 holes between them for every 44 atoms."]}, "run_times": {"relaxation_and_ground_state": ["The learned potential PET-MAD, first guess at the structure, which DFT may not use (44 atoms): 16 s on 4 vCPUs (AMD EPYC).", "r²SCAN single point, 15 runs: from 6 s (44 atoms, 48 k-points, light settings) to 44 s (88 atoms, 24 k-points, spin-polarised, light settings) on 16 vCPUs, summing to 5.5 min.", "r²SCAN relaxation (44 atoms, 49 k-points, 6 steps): 23 s on 16 vCPUs (AMD EPYC).", "r²SCAN single point with band energies (44 atoms, 108 k-points, bands at 48 k-points): 40 s on 16 vCPUs (AMD EPYC).", "Together these used 1.8 vCPU-hours."]}}